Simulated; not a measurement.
{"material": "amorphous SiO₂/largely crystalline HfO₂ with an oxide layer of 50% Hg and 50% Yb", "family": "dipole layers between amorphous silica and largely crystalline hafnia", "design": {"dopant": "Yb", "codopant": "Hg", "share": 50}, "added_cations_1e14_per_cm2": {"Hg": 3.63, "Yb": 3.63}, "method": "Learned potentials made this structure. NEP89 quenched the two films, and PET-MAD relaxed them, and then, with every mass set to 25 u, melted the middle of the stack at 5000 K, held it at 3200 K for 4.5 ps, cooled it to 1400 K in 9 ps and then to 100 K, and relaxed it. r²SCAN in VASP at 420 eV (PAW, Γ point, dipole correction) then relaxed it for up to 12 steps, towards 0.12 eV/Å. Atoms tagged 0 stayed where the potentials put them, and those tagged 2 moved as one body. A threshold shift is the vacuum step of a blank, which is the same stack with a layer of HfO₂, less this stack's. The learned potential is poor for open 4f shells, so it melted Lu in place of Yb, and only the DFT relaxation tells the two apart. There Yb is trivalent, with its 4f electrons held in the core, so their levels are left out of the gap. Our DFT code has no PAW file of Eu, Gd or Yb with 4f in the core, so VASP calculated these cells. The undoped ones are our DFT code's.", "check_against_measurements": "This method missed its check: for six elements, differences between mean shifts were 0.32 V off, where 0.25 was allowed and predicting no change gives 0.44. That supports a large change's direction, and not its size. The other quantities are unchecked. No measured shift was compared for Hg. No measured shift was compared for Yb.", "limits": "There is no silicon channel, gate metal or fixed charge, and the layer was put at the interface by hand. The potentials have no explicit long-range electrostatics. PET-MAD's energies favour large dipoles more than r²SCAN's do, so it probably exaggerates differences between layers. The slab's free faces can set its gap. The melt's height is fixed by an assumed volume for each oxide, which the added thickness mostly repeats.", "note": "This is one small glass. Its step scatters from glass to glass by 0.6 to 1.2 V, depending on the layer, so only the mean of many is a prediction. A state's shares are of its weight inside VASP's PAW spheres, and another division would give other shares.", "zero_of_the_shifts": "The blank only adds HfO₂ to HfO₂, which should shift nothing, yet its vacuum step lies 0.26 ± 0.05 V from that of the stack with no layer, for an unknown cause. So the zero of these shifts is unsure by about that much, and those from the blank were mostly more negative than the measured ones.", "left_out_of_the_mean_because": "the gap was under 0.2 eV", "r2SCAN": {"vacuum_step_hafnia_less_silica_eV": -1.452, "slab_gap_eV": 0.043, "highest_filled_state_shares": {"Si": 0.0, "O": 0.91, "Hf": 0.04, "Yb": 0.01, "Hg": 0.04}, "lowest_empty_state_shares": {"Si": 0.0, "O": 0.74, "Hf": 0.03, "Yb": 0.05, "Hg": 0.18}, "threshold_shift_V": -0.028, "largest_force_left_eV_per_angstrom": 0.413, "dopants": {"Hg": {"effective_coordination_number": 2.6, "oxygen_bond_angstrom": 2.208, "share_of_its_oxygens_on_Si": 0.55, "share_of_its_oxygens_on_Hf": 0.45}, "Yb": {"effective_coordination_number": 4.55, "oxygen_bond_angstrom": 2.143, "share_of_its_oxygens_on_Si": 0.69, "share_of_its_oxygens_on_Hf": 0.25}}, "Si_O_Si_bridges": 41, "oxygens_on_one_Si": 14, "O_O_bonds": 0}, "structure_from_the_learned_potentials": {"cell_angstrom": [10.5, 10.5, 29.0], "elements": "Si O Si O O O O O O Si O O Si O O O Si O O O Si O O O Si O O O O O Si O Si Si Si Si Si Si O O O O O Si Si O O O Si O O Si O Si Si O O Si O Si O O O O Si O O O O O Si O O Hf O O O O O O O O Hf Hf O Hf O O Hf O O O O O O O O O Hf Hf Hf Hf Hf Hf Hf O Hf O O O O O Hf Hf Hf Hf O O O Hf O O O Hf O O O Hf O O O O O Hf Hf O O O O Hf O Hf O O Yb Yb Yb Hg O Hg O Hg O O O Hg O O O O O Yb", "tags": "001010011000010001111111000001010000111000110110110101100110010001101110211221221112112121212112221212111221111211212211222211222212122112121221111111111111111111", "positions_angstrom": [[4.132, 8.754, 5.877], [2.688, 8.373, 5.176], [5.466, 9.984, 12.881], [7.721, 10.191, 6.239], [1.179, 4.347, 11.972], [3.812, 10.216, 6.485], [1.936, 1.716, 5.996], [4.266, 2.398, 10.199], [3.892, 2.557, 15.352], [5.612, 3.394, 6.589], [0.353, 2.418, 8.086], [10.269, 0.332, 6.592], [8.254, 7.881, 8.413], [9.354, 2.914, 10.208], [8.756, 3.938, 7.848], [3.432, 5.638, 8.296], [9.342, 2.672, 8.679], [2.374, 0.602, 10.733], [1.143, 6.951, 12.454], [6.633, 2.906, 10.813], [4.485, 8.797, 10.391], [5.203, 4.973, 10.317], [7.004, 1.666, 16.294], [1.485, 6.146, 9.913], [0.407, 1.832, 6.547], [3.043, 1.366, 8.265], [9.001, 9.326, 8.396], [4.945, 4.82, 6.166], [0.233, 7.231, 5.497], [8.98, 7.814, 12.597], [9.237, 6.753, 5.936], [3.188, 8.02, 9.835], [8.638, 3.799, 6.221], [2.546, 6.866, 8.921], [3.883, 5.871, 6.741], [1.753, 7.31, 6.023], [0.808, 5.746, 11.341], [6.65, 2.22, 12.297], [4.612, 0.328, 14.031], [9.83, 2.774, 5.72], [2.514, 5.866, 5.845], [5.71, 3.415, 8.194], [2.8, 1.824, 12.96], [1.778, 0.72, 12.279], [7.04, 8.724, 6.02], [8.009, 2.598, 13.042], [0.31, 1.338, 12.33], [8.46, 1.379, 8.201], [5.46, 3.436, 9.825], [6.333, 0.618, 12.096], [4.424, 7.41, 6.766], [8.566, 6.85, 11.398], [5.634, 8.903, 5.215], [5.723, 6.18, 11.287], [0.361, 6.778, 16.253], [9.16, 6.843, 7.558], [8.917, 5.226, 5.508], [3.567, 1.007, 9.739], [8.212, 7.482, 9.944], [3.354, 1.25, 6.697], [6.888, 8.104, 7.541], [9.699, 5.713, 11.155], [7.098, 3.296, 5.924], [4.581, 2.198, 6.185], [8.854, 0.055, 7.351], [1.741, 9.819, 13.051], [4.61, 10.21, 9.584], [1.863, 7.658, 7.642], [7.249, 5.969, 11.754], [5.588, 7.597, 10.439], [4.062, 1.908, 13.921], [8.114, 7.74, 5.273], [9.215, 1.55, 23.77], [6.884, 1.549, 18.422], [8.148, 5.064, 20.172], [6.406, 1.548, 23.82], [9.216, 5.053, 23.768], [8.119, 8.538, 20.162], [1.476, 3.299, 22.009], [3.971, 8.549, 23.771], [8.085, 3.327, 18.244], [0.362, 3.152, 18.098], [1.583, 8.628, 18.398], [0.01, 10.297, 23.397], [8.099, 10.314, 18.26], [4.282, 3.302, 19.65], [3.966, 1.555, 23.766], [5.53, 6.842, 18.159], [7.843, 1.55, 22.297], [5.385, 1.575, 19.894], [4.007, 6.798, 21.811], [6.896, 8.446, 16.418], [9.222, 8.551, 23.771], [5.354, 5.014, 19.828], [2.675, 6.764, 18.255], [3.963, 5.053, 23.772], [6.405, 5.048, 23.822], [4.001, 3.306, 21.811], [6.796, 5.14, 18.255], [5.26, 6.799, 23.397], [6.794, 8.515, 18.441], [2.594, 5.05, 22.295], [9.451, 3.323, 19.677], [9.427, 6.822, 19.675], [4.197, 6.789, 19.656], [6.726, 3.3, 22.008], [0.013, 6.799, 23.393], [1.006, 5.253, 16.358], [9.182, 9.62, 14.661], [8.123, 1.572, 20.154], [0.136, 1.541, 20.021], [9.252, 3.298, 21.814], [1.652, 4.919, 18.391], [1.561, 1.512, 18.6], [7.843, 5.05, 22.297], [4.252, 10.296, 19.666], [9.255, 10.298, 21.813], [1.156, 5.05, 23.818], [5.546, 3.254, 17.949], [9.49, 10.294, 19.675], [1.156, 1.548, 23.824], [6.412, 8.551, 23.823], [6.729, 10.298, 22.005], [5.255, 3.3, 23.395], [6.756, 5.08, 16.286], [8.058, 6.8, 18.249], [6.731, 6.801, 22.01], [5.263, 10.298, 23.395], [1.479, 10.3, 22.009], [4.005, 10.296, 21.814], [0.107, 7.09, 17.856], [9.256, 6.801, 21.811], [2.833, 3.254, 18.21], [2.598, 8.551, 22.297], [2.592, 1.55, 22.298], [2.846, 1.529, 20.177], [2.846, 5.002, 20.147], [1.482, 6.801, 22.003], [0.16, 8.536, 19.869], [0.006, 3.298, 23.397], [2.812, 8.58, 20.106], [7.847, 8.55, 22.298], [1.162, 8.548, 23.82], [5.328, 8.56, 19.952], [0.34, 8.535, 13.866], [9.901, 3.123, 12.093], [5.847, 3.323, 15.773], [6.022, 10.28, 15.783], [0.38, 10.366, 18.096], [10.364, 3.442, 15.689], [5.401, 2.728, 13.307], [3.096, 6.653, 12.748], [6.317, 8.889, 13.618], [4.351, 9.282, 11.93], [5.602, 10.311, 18.13], [9.402, 1.142, 14.999], [2.852, 10.321, 18.175], [0.143, 5.114, 19.704], [4.988, 6.203, 12.735], [1.342, 8.01, 15.848], [9.667, 6.812, 15.184], [7.873, 7.913, 14.664]]}, "structure_after_r2SCAN": {"cell_angstrom": [10.5, 10.5, 29.0], "elements": "Si O Si O O O O O O Si O O Si O O O Si O O O Si O O O Si O O O O O Si O Si Si Si Si Si Si O O O O O Si Si O O O Si O O Si O Si Si O O Si O Si O O O O Si O O O O O Si O O Hf O O O O O O O O Hf Hf O Hf O O Hf O O O O O O O O O Hf Hf Hf Hf Hf Hf Hf O Hf O O O O O Hf Hf Hf Hf O O O Hf O O O Hf O O O Hf O O O O O Hf Hf O O O O Hf O Hf O O Yb Yb Yb Hg O Hg O Hg O O O Hg O O O O O Yb", "tags": "001010011000010001111111000001010000111000110110110101100110010001101110211221221112112121212112221212111221111211212211222211222212122112121221111111111111111111", "positions_angstrom": [[4.132, 8.754, 5.877], [2.688, 8.373, 5.176], [5.486, 10.031, 12.906], [7.721, 10.191, 6.239], [1.264, 4.357, 11.928], [3.812, 10.216, 6.485], [1.936, 1.716, 5.996], [4.318, 2.371, 10.212], [4.0, 2.723, 15.286], [5.612, 3.394, 6.589], [0.353, 2.418, 8.086], [10.269, 0.332, 6.592], [8.254, 7.881, 8.413], [9.372, 2.91, 10.216], [8.756, 3.938, 7.848], [3.432, 5.638, 8.296], [9.342, 2.672, 8.679], [2.371, 0.655, 10.744], [1.187, 6.968, 12.446], [6.708, 2.876, 10.765], [4.506, 8.779, 10.42], [5.256, 4.947, 10.342], [7.069, 1.74, 16.178], [1.447, 6.187, 9.892], [0.407, 1.832, 6.547], [3.043, 1.366, 8.265], [9.001, 9.326, 8.396], [4.945, 4.82, 6.166], [0.233, 7.231, 5.497], [8.997, 7.828, 12.579], [9.237, 6.753, 5.936], [3.224, 7.981, 9.865], [8.638, 3.799, 6.221], [2.546, 6.866, 8.921], [3.883, 5.871, 6.741], [1.753, 7.31, 6.023], [0.86, 5.762, 11.332], [6.716, 2.213, 12.251], [4.658, 0.422, 14.03], [9.83, 2.774, 5.72], [2.514, 5.866, 5.845], [5.71, 3.415, 8.194], [2.848, 1.907, 12.956], [1.811, 0.816, 12.286], [7.04, 8.724, 6.02], [8.068, 2.601, 13.035], [0.336, 1.457, 12.387], [8.46, 1.379, 8.201], [5.495, 3.417, 9.814], [6.414, 0.606, 12.106], [4.424, 7.41, 6.766], [8.59, 6.836, 11.392], [5.634, 8.903, 5.215], [5.758, 6.144, 11.317], [0.472, 6.822, 16.171], [9.16, 6.843, 7.558], [8.917, 5.226, 5.508], [3.578, 1.009, 9.733], [8.235, 7.448, 9.944], [3.354, 1.25, 6.697], [6.888, 8.104, 7.541], [9.734, 5.688, 11.217], [7.098, 3.296, 5.924], [4.581, 2.198, 6.185], [8.854, 0.055, 7.351], [1.762, 9.914, 13.055], [4.602, 10.195, 9.614], [1.863, 7.658, 7.642], [7.29, 5.955, 11.808], [5.616, 7.577, 10.506], [4.134, 2.001, 13.88], [8.114, 7.74, 5.273], [9.343, 1.649, 23.665], [6.999, 1.662, 18.341], [8.256, 5.149, 20.062], [6.534, 1.647, 23.715], [9.344, 5.151, 23.663], [8.25, 8.641, 20.066], [1.604, 3.398, 21.904], [4.1, 8.648, 23.666], [8.172, 3.428, 18.136], [0.443, 3.224, 17.976], [1.672, 8.709, 18.324], [0.138, 10.396, 23.292], [8.176, 10.411, 18.193], [4.381, 3.392, 19.571], [4.094, 1.654, 23.661], [5.637, 6.921, 18.111], [7.972, 1.649, 22.192], [5.499, 1.655, 19.754], [4.135, 6.897, 21.706], [6.974, 8.423, 16.376], [9.35, 8.65, 23.666], [5.463, 5.097, 19.762], [2.766, 6.854, 18.174], [4.091, 5.152, 23.667], [6.533, 5.147, 23.717], [4.129, 3.405, 21.706], [6.896, 5.224, 18.253], [5.388, 6.898, 23.292], [6.92, 8.584, 18.413], [2.723, 5.149, 22.19], [9.549, 3.407, 19.582], [9.557, 6.912, 19.594], [4.278, 6.877, 19.579], [6.854, 3.398, 21.903], [0.141, 6.898, 23.288], [1.137, 5.313, 16.292], [9.183, 9.578, 14.647], [8.238, 1.686, 20.038], [0.248, 1.648, 19.926], [9.38, 3.397, 21.709], [1.758, 5.005, 18.3], [1.66, 1.591, 18.523], [7.971, 5.149, 22.192], [4.336, 10.39, 19.579], [9.383, 10.397, 21.708], [1.285, 5.149, 23.714], [5.655, 3.383, 17.851], [9.6, 10.385, 19.596], [1.284, 1.647, 23.719], [6.54, 8.65, 23.718], [6.858, 10.397, 21.9], [5.384, 3.399, 23.29], [6.842, 5.264, 16.212], [8.148, 6.889, 18.203], [6.859, 6.9, 21.906], [5.391, 10.397, 23.29], [1.608, 10.399, 21.904], [4.134, 10.395, 21.709], [0.203, 7.182, 17.765], [9.384, 6.9, 21.706], [2.913, 3.334, 18.15], [2.727, 8.65, 22.192], [2.72, 1.649, 22.193], [2.975, 1.618, 20.076], [2.97, 5.104, 20.038], [1.61, 6.9, 21.898], [0.272, 8.627, 19.783], [0.134, 3.397, 23.292], [2.932, 8.676, 20.004], [7.976, 8.649, 22.193], [1.291, 8.647, 23.715], [5.434, 8.674, 19.848], [0.383, 8.565, 13.785], [9.916, 3.25, 12.073], [5.956, 3.457, 15.692], [6.152, 10.28, 15.782], [0.476, 10.453, 18.031], [10.284, 3.498, 15.71], [5.474, 2.767, 13.226], [3.141, 6.602, 12.801], [6.338, 8.965, 13.726], [4.399, 9.274, 11.97], [5.707, 10.396, 17.994], [9.269, 1.179, 14.785], [2.94, 10.41, 18.096], [0.246, 5.19, 19.59], [5.05, 6.144, 12.785], [1.418, 8.064, 15.713], [9.751, 6.795, 15.114], [7.911, 7.79, 14.618]]}, "run_times": ["melt and quench of 2 cells with the learned potential PET-MAD, 64 runs (162 atoms): 2,066 to 5,110 s each on 4 vCPUs (AMD EPYC, Intel Xeon).", "r²SCAN relaxation in VASP, 114 runs (162 atoms): 1,235 to 19,064 s each on 16 vCPUs (AMD EPYC, Intel Xeon).", "HSE06 single point in VASP, 3 runs (162 atoms): 1,603 to 1,974 s each on 16 vCPUs (AMD EPYC)."]}